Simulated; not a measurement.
{"material": "Au(111) on VSi₂(11−21) (C40 structure)", "family": "metal films on silicides and a germanide", "design": {"metal": "Au(111)", "substrate": "VSi2(11-21)"}, "interface": "Au(111) on VSi₂(11−21) (C40 structure)", "metal_structure": "fcc", "model": "A clean film on a clean face, at 0 K. It is strained to a common cell with at least six of its atoms to a layer, and never to a smaller one or a multiple of that, even where the two lattices match, so it usually meets the face at many different sites. The work of adhesion is the work to part them, or twice the metal's surface energy if that is less. The contact angle follows from it by the Young–Dupré equation.", "method": "r²SCAN+rVV10 with PAW at 450 eV, in the DFT code. The learned potential PET-MAD searched for the face's reconstruction and the film's placing, and DFT relaxed the lowest that it found, with the ceramic's lower half held and the film's outer layers rigid. There is no dipole correction. Each material's crystal and surface energy, and an insulator's band edges, were calculated once beforehand, and aren't among this design's timed runs.", "check_against_measurements": {"summary": "No measurement of wetting was found for these crystals, so the values are unchecked. On insulating oxides and halides, the same method's changes were 0.73 J/m² off, against 0.84 for predicting none.", "properties": {}}, "work_of_adhesion_J_per_m2": 2.45, "work_to_part_J_per_m2": 2.6, "work_to_part_before_sides_relax_J_per_m2": 2.7, "work_to_part_by_PET_MAD_J_per_m2": 2.12, "given_back_as_sides_relax_J_per_m2": {"film": 0.04, "ceramic": 0.07}, "contact_angle_degrees": 0, "metal_surface_energy_J_per_m2": 1.22, "ceramic_surface_energy_mean_of_both_faces_J_per_m2": 2.32, "first_layer_above_highest_ceramic_atom_angstrom": 2.03, "first_layer_to_nearest_ceramic_atom": {"Au–Si": {"least_angstrom": 2.43, "mean_angstrom": 2.53, "film_atoms": 7, "film_atoms_near_the_least": 7, "near_means_within_angstrom": 0.35}, "Au–V": {"least_angstrom": 2.68, "mean_angstrom": 2.93, "film_atoms": 7, "film_atoms_near_the_least": 5, "near_means_within_angstrom": 0.35}}, "in_the_top_angstrom_of_a_cell_of_the_bare_face": "6 Si and 3 V", "area_angstrom2": 52.6, "film_principal_strains": [0.021, 0.0105], "angle_as_laid_between_film_shortest_in_plane_bond_and_face_shortest_repeat_degrees": 18.9, "k_mesh": [4, 4, 1], "crystals": ["VSi₂ is indexed in P6422, with a = 4.522 Å, c = 6.320 Å, as DFT relaxed it. It started from the Crystallography Open Database's entry 1532198, which PET-MAD relaxed first."], "structure_relaxed_by_PET_MAD": {"cell_angstrom": [[-7.771, 0.0, 0.0], [-3.825, -6.765, 0.0], [0.0, 0.0, 27.245]], "elements": ["Si", "V", "Si", "Si", "Si", "V", "Si", "V", "Si", "Si", "V", "Si", "V", "Si", "Si", "Si", "V", "Si", "Si", "V", "Si", "V", "Si", "Si", "Si", "V", "Si", "Si", "V", "Si", "Si", "Si", "V", "Si", "V", "Si", "Au", "Au", "Au", "Au", "Au", "Au", "Au", "Au", "Au", "Au", "Au", "Au", "Au", "Au", "Au", "Au", "Au", "Au", "Au", "Au", "Au", "Au", "Au", "Au", "Au", "Au", "Au", "Au"], "positions_angstrom": [[-5.158, -2.202, 5.5], [-3.804, -4.466, 5.677], [-10.249, -6.677, 5.608], [-9.19, -3.807, 5.838], [-7.806, -6.336, 5.809], [-2.78, -1.728, 5.96], [-6.161, -4.355, 6.171], [-7.49, -2.092, 6.332], [-4.861, -6.68, 6.147], [-10.246, -5.252, 7.633], [-5.14, -0.741, 7.686], [-3.84, -2.975, 7.723], [-7.857, -4.631, 7.926], [-2.732, -0.155, 7.974], [-1.468, -2.354, 8.036], [-7.526, -0.596, 8.348], [-4.88, -5.114, 8.372], [-6.181, -2.867, 8.396], [-3.811, -1.471, 9.784], [-2.5, -3.729, 9.821], [-8.948, -5.938, 9.817], [-1.447, -0.882, 10.212], [-7.87, -3.17, 10.127], [-6.593, -5.352, 10.107], [-4.894, -3.6, 10.428], [-6.18, -1.342, 10.514], [-3.543, -5.889, 10.51], [-8.911, -4.483, 11.944], [-7.644, -6.692, 11.926], [-2.519, -2.183, 12.014], [-5.3, -6.052, 12.233], [-7.852, -1.741, 12.222], [-6.549, -3.868, 12.21], [-10.056, -6.533, 12.6], [-3.577, -4.332, 12.488], [-4.849, -2.122, 12.571], [-8.624, -7.453, 14.611], [-5.897, -6.68, 14.52], [-10.942, -5.683, 14.768], [-7.965, -4.681, 14.45], [-9.067, -10.403, 14.639], [-14.058, -9.586, 14.565], [-11.393, -8.599, 14.629], [-10.282, -7.264, 17.025], [-7.525, -6.252, 16.978], [-4.785, -5.286, 17.028], [-9.732, -4.333, 16.997], [-10.816, -10.14, 16.981], [-8.026, -9.147, 16.994], [-13.071, -8.187, 16.963], [-11.961, -6.893, 19.378], [-9.194, -5.927, 19.378], [-6.427, -4.96, 19.378], [-3.66, -3.994, 19.378], [-12.49, -9.792, 19.378], [-9.723, -8.826, 19.378], [-6.956, -7.86, 19.378], [-8.624, -7.537, 21.745], [-5.858, -6.571, 21.745], [-10.862, -5.604, 21.745], [-8.095, -4.638, 21.745], [-9.153, -10.437, 21.745], [-14.158, -9.47, 21.745], [-11.391, -8.504, 21.745]]}, "structure_relaxed_by_DFT": {"cell_angstrom": [[-7.771, 0.0, 0.0], [-3.825, -6.765, 0.0], [0.0, 0.0, 27.245]], "elements": ["Si", "V", "Si", "Si", "Si", "V", "Si", "V", "Si", "Si", "V", "Si", "V", "Si", "Si", "Si", "V", "Si", "Si", "V", "Si", "V", "Si", "Si", "Si", "V", "Si", "Si", "V", "Si", "Si", "Si", "V", "Si", "V", "Si", "Au", "Au", "Au", "Au", "Au", "Au", "Au", "Au", "Au", "Au", "Au", "Au", "Au", "Au", "Au", "Au", "Au", "Au", "Au", "Au", "Au", "Au", "Au", "Au", "Au", "Au", "Au", "Au"], "positions_angstrom": [[-5.158, -2.202, 5.5], [-3.804, -4.466, 5.677], [-10.249, -6.677, 5.608], [-9.19, -3.807, 5.838], [-7.806, -6.336, 5.809], [-2.78, -1.728, 5.96], [-6.161, -4.355, 6.171], [-7.49, -2.092, 6.332], [-4.861, -6.68, 6.147], [-10.246, -5.252, 7.633], [-5.14, -0.741, 7.686], [-3.84, -2.975, 7.723], [-7.857, -4.631, 7.926], [-2.732, -0.155, 7.974], [-1.468, -2.354, 8.036], [-7.526, -0.596, 8.348], [-4.88, -5.114, 8.372], [-6.181, -2.867, 8.396], [-3.811, -1.477, 9.781], [-2.498, -3.733, 9.823], [-8.942, -5.949, 9.819], [-1.452, -0.896, 10.239], [-7.872, -3.163, 10.16], [-6.595, -5.354, 10.127], [-4.883, -3.595, 10.427], [-6.177, -1.344, 10.525], [-3.551, -5.886, 10.501], [-8.911, -4.507, 11.967], [-7.652, -6.714, 11.884], [-2.518, -2.222, 12.006], [-5.29, -6.085, 12.23], [-7.833, -1.746, 12.256], [-6.522, -3.882, 12.244], [-10.058, -6.517, 12.573], [-3.584, -4.328, 12.494], [-4.835, -2.116, 12.574], [-8.606, -7.45, 14.6], [-5.899, -6.6, 14.54], [-10.924, -5.679, 14.764], [-8.006, -4.65, 14.485], [-9.071, -10.394, 14.642], [-14.045, -9.525, 14.546], [-11.379, -8.568, 14.67], [-10.268, -7.271, 16.994], [-7.534, -6.242, 16.934], [-4.782, -5.276, 16.971], [-9.73, -4.313, 16.934], [-10.817, -10.144, 16.948], [-8.01, -9.144, 16.947], [-13.073, -8.16, 16.928], [-11.959, -6.888, 19.25], [-9.192, -5.922, 19.25], [-6.426, -4.956, 19.25], [-3.659, -3.989, 19.25], [-12.488, -9.788, 19.25], [-9.721, -8.821, 19.25], [-6.955, -7.855, 19.25], [-8.623, -7.533, 21.617], [-5.856, -6.566, 21.617], [-10.861, -5.6, 21.617], [-8.094, -4.634, 21.617], [-9.152, -10.432, 21.617], [-14.156, -9.466, 21.617], [-11.39, -8.499, 21.617]]}, "work_of_adhesion_is_capped": "The calculated work to part is larger than the metal's own work of cohesion, so the work of adhesion is the latter. The work to part is the interface's, and a margin of under about 0.1 J/m² doesn't settle which would break first.", "run_times": ["search of a film's placings with PET-MAD (64 atoms): 71 s on 16 vCPUs (AMD EPYC).", "r²SCAN+rVV10 relaxation of a slab, 5 runs (28 to 64 atoms): 31 to 124 s each on 16 vCPUs (AMD EPYC)."]}